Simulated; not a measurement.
{"formula": "Co3B", "space_group": "Pnma", "property": "surface energy and work function", "of": {"face": "(1 1 0)", "termination": "CoB, with 4 Co at 0.50 Å beneath it as cut"}, "method": {"name": "r²SCAN on a slab", "program": "dft", "known_error": "In our r²SCAN tests on four faces of Fe and Ni, work functions were 0.25 to 1.0 eV too low, and Fe's mean surface energy matched measurement; other magnets' are untested."}, "notes": ["The slab was started in the crystal's magnetic order, and no other was tried at the face.", "The surface stress is rough: in our test on one face of a metal, it went from 0.8 to 1.9 N/m with the mesh and the thickness.", "The moments are sizes, for each element's outermost atoms, however deep those lie. Each is within a sphere whose radius is about 0.4 of its atom's shortest bond, so a change in that bond at the face changes the value by that alone.", "The cut breaks 54.6 Co–Co (2.43 to 2.75 Å) and 21.8 Co–B (2.02 to 2.26 Å) bonds per nm², for the two new faces together.", "The slab is bare and stoichiometric. A learned potential (PET-OMat) chose its cut and starting positions, from which r²SCAN relaxed it. A reconstruction may have been missed, and no other thickness was tried.", "The remaining notes are on the crystal's structure and ground state.", "r²SCAN puts the magnetic metals Cr, Fe and Co too low in energy beside many of their compounds, so one that has been made can seem unstable, most of all where that element is among its competing phases.", "r²SCAN can give a metal moments that are too large, or that the real one lacks, and can choose the wrong order."], "structure": {"cell": {"a": 5.11, "b": 6.571, "c": 4.403}, "sites": [["Co", "4c", 0.0229, 0.25, 0.1345], ["Co", "8d", 0.1837, 0.0594, 0.6507], ["B", "4c", 0.3801, 0.25, 0.9392]], "relaxed_in": "r²SCAN", "starting_structure": "a measured one from the Crystallography Open Database", "slab": {"atoms": 48, "thickness_A": 12.1, "surface_cell": {"a": 4.4, "b": 8.32, "gamma": 90.0}}}, "values": {"surface_energy_J_per_m2": 2.54, "work_function_eV": 4.96, "tensile_surface_stress_averaged_over_directions_N_per_m": 2.8, "outer_atoms_move_out_from_slab_middle_A": {"B": -0.08, "Co": -0.15}, "moment_within_spheres_of_topmost_atoms_μB": {"Co": 1.81}, "their_moment_within_spheres_in_the_crystal_μB": {"Co": 1.52}}, "ground_state": {"method": "r²SCAN", "program": "dft", "energy_above_hull_meV_per_atom": 36, "magnetic_order": "ferromagnetic"}, "run_times": {"this_property": ["The learned potential PET-OMat, first guess at the structure, which DFT may not use (16 atoms): 8 s on 4 vCPUs (AMD EPYC).", "The learned potential PET-OMat, screening and relaxations of candidate slabs, 3 runs (at most 96 atoms): from 83 s (1 face) to 3.9 min (12 faces) on 16 vCPUs (AMD EPYC), summing to 6.7 min.", "r²SCAN relaxation in a fixed cell, 4 runs (spin-polarised, cell with vacuum): from 2.3 min (32 atoms, 72 k-points, 5 steps) to 10 min (64 atoms, 40 k-points, 7 steps) on 16 vCPUs, summing to 21 min.", "r²SCAN single point, 8 runs (spin-polarised): from 40 s (16 atoms, 1,430 k-points) to 5.3 min (64 atoms, 77 k-points, cell with vacuum) on 16 vCPUs (AMD EPYC), summing to 18 min.", "Together these used 12 vCPU-hours.", "These runs were for 4 cuts of its faces together."]}}